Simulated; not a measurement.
{"step": "SiBr2Cl2* → SiBr2Cl* + Cl*", "face": "ZrSi₂(021)", "about": "Part of a network of reactions for the thermal atomic layer deposition of ZrSi2 on itself. The slab was cut from the crystal at rev-vdW-DF2's lattice (a = 3.698, b = 14.789, c = 3.674 Å), and is 8.9 Å thick, with its lowest 56% of atoms held and Si outermost. In rev-vdW-DF2 it had the lowest surface energy, by only 2.8%, of 36 endings of 9 low-index faces that aren't polar, each in its smallest cell, at chemical potentials midway between those of the film's equilibria with its two neighbouring solids. In rev-vdW-DF2's tests of this slab with Cl, CO and an adatom, a finer k-mesh than the energies' moved an energy of adsorption by up to 0.02 eV (1.3%), a wider cell (where the site was the same) by 0.03 eV (2.3%), and more held layers by 0.10 eV (7.1%), where the percentages are of those energies' mean size. By rev-vdW-DF2's static energies this ending would take up more Si even at the film's Si-poor limit, so a lone fragment here binds to a face that would probably be partly covered.", "method": "Plane-wave PAW DFT in our DFT code. rev-vdW-DF2 made the structures and vibrations, from starts that learned potentials proposed, and r²SCAN+rVV10, optB88-vdW and RPBE are single points on those structures. optB88-vdW is close kin to rev-vdW-DF2, so their agreement shows little, and RPBE has no dispersion, so it binds large fragments too weakly. A star marks what is adsorbed. Each fragment is alone in its cell on a clean face, where a film that grows is crowded and rough. Energies are electronic, with no zero-point energy unless they say so. The slab is Zr18Si36, with its lowest 30 atoms held, in a cell of 0.92 nm² by 27.5 Å, with a dipole correction. Its k-mesh is 2×2 shifted for structures and 3×3 for energies, which are extrapolated from a Gaussian smearing of 0.2 eV. Each energy had a search for lower electronic states. rev-vdW-DF2's also tested for a magnet, and the other methods have spin only where it found one. Wavenumbers are with the slab held still, so by the reduced mass the stretch of a bond to one of its atoms is too low, by up to about half where that atom is much the lighter. Reactants and products are each at their lowest found, and apart, from runs that aren't among those timed here. For a metal complex that any cycle doses, a whole silane, H2, O2, O3 and N2O, that is only among the forms in which it lands from the gas. Free molecules and solids were relaxed in rev-vdW-DF2 too, in cells and meshes of their own, and each method has one cutoff for them and the slab. Atoms count as bonded within 1.22 times the sum of their covalent radii plus 0.1 Å, and hollows of different stacking aren't told apart.", "search": "The learned potential PET-MAD began 18 scans and 40 guesses with the bonds half made, and refined the lowest, which it also tried at 24 other places. Another learned potential climbed from 32 copies of the lowest tops. DFT tried 2 of the lowest paths, and a lower one may exist. Moves between sites and conformers are taken to be faster than the step. One calculator jumped between all these structures, which is the likely cause of any warning on its trajectory's energy.", "known_errors": ["Against 15 barriers of small molecules on Ru, Rh, Ir and NiAl, derived from measurements (three are those of functionals that match molecular beams, one of them RPBE), the mean absolute error was 0.41 eV (46% of the mean size) in rev-vdW-DF2, 0.50 (55%) in r²SCAN+rVV10, 0.35 (39%) in optB88-vdW and 0.16 (18%) in RPBE. On average rev-vdW-DF2 put the 7 from the gas 0.56 eV (77%) too low, the 5 splittings on the surface 0.29 eV (31%) too low and the 3 recombinations 0.28 eV (22%) too high. In rev-vdW-DF2, 29 differences between them of over 0.2 eV (0.87 on average) were 58% off, and 86% had the right sign. So rev-vdW-DF2 missed our pass mark (0.2 eV and 25%, with differences under 50% off and 85% right in sign). RPBE met it. Trends between faces are barely tested. No measured case had a halogen, a precursor or a large ligand, or was on Mo or a silicide.", "A random 162 steps were searched again on PET-MAD alone, about three times as hard and from another seed. In rev-vdW-DF2 its top was over 0.1 eV lower (about 14% of a typical barrier) in 24, and that much higher in 11. Only 10 of the lower ones were converged saddles that lead to the products, and those were at most 0.5 eV lower.", "As a test of the program alone, VASP made r²SCAN+rVV10 single points on the same structures for 1099 steps of smaller fragments without spin. Its barriers differed from our DFT code's by a mean 0.004 eV (0.6% of their mean size), and by at most 0.03."], "outcome": "The top is a saddle that was converged on DFT's forces, with a negative curvature along its mode. DFT relaxations from its two sides gave the structures before and after it. Those could stop at 0.05 eV/Å, so either may be a shelf and no true minimum. It's the highest point of a path of several stages, not all of which DFT followed. The reactants are still whole on both sides of this saddle, so it only changes how they're bound. ", "top_above_the_reactants_eV": {"rev-vdW-DF2": 0.18, "r²SCAN+rVV10": 0.25, "optB88-vdW": 0.22, "RPBE": 0.53, "range": "0.35 eV, 119% of their mean size (0.07 eV without RPBE)"}, "top_above_the_free_molecule_eV": {"rev-vdW-DF2": -0.27, "r²SCAN+rVV10": -0.2, "optB88-vdW": -0.34, "RPBE": 0.86, "range": "1.20 eV, 287% of their mean size (0.14 eV without RPBE)", "signs": "differ, but only by RPBE's"}, "reaction_energy_eV": {"rev-vdW-DF2": -1.71, "r²SCAN+rVV10": -1.82, "optB88-vdW": -1.64, "RPBE": -1.22, "range": "0.60 eV, 38% of their mean size (0.18 eV without RPBE)", "signs": "agree"}, "rates": {"about": "By transition-state theory, at kT/h over the highest in free energy of the top and the two sides, with no tunnelling, diffusion or count of equivalent paths. Where two fragments meet, a constant is per site, and is to be multiplied by both coverages. The adsorbate's atoms vibrate harmonically on a rigid slab, with imaginary modes and those under 50 cm⁻¹ raised to that, which understates the entropy of what is loosely bound.", "°C": [200, 300, 400], "forward": {"rev-vdW-DF2_zero_point_change_to_the_top_eV": -0.02, "rev-vdW-DF2_prefactor_over_the_top_at_300_°C_per_s": "2.2e+12", "log10_rate_constant_per_s": {"rev-vdW-DF2": [10.6, 10.9, 11.1], "r²SCAN+rVV10": [9.8, 10.3, 10.6], "optB88-vdW": [10.1, 10.5, 10.8], "RPBE": [6.8, 7.8, 8.5], "range": [3.8, 3.1, 2.6], "range_without_RPBE": [0.8, 0.6, 0.5]}}, "backward": {"rev-vdW-DF2_zero_point_change_to_the_top_eV": 0.0, "rev-vdW-DF2_prefactor_over_the_top_at_300_°C_per_s": "3.3e+12", "log10_rate_constant_per_s": {"rev-vdW-DF2": [-7.7, -4.1, -1.7], "r²SCAN+rVV10": [-9.5, -5.7, -3.0], "optB88-vdW": [-7.3, -3.8, -1.4], "RPBE": [-6.1, -2.8, -0.5], "range": [3.4, 2.9, 2.5], "range_without_RPBE": [2.2, 1.9, 1.6]}}, "from_the_gas": {"about": "Of an ideal gas that is trapped at every collision, and then either leaves or takes this step, on 15 sites a nm².", "collisions_per_site_and_s_at_10_Pa": [5000.0, 4600.0, 4200.0], "log10_chance_per_collision": {"rev-vdW-DF2": [-2.2, -2.5, -2.7], "r²SCAN+rVV10": [-2.9, -3.1, -3.2], "optB88-vdW": [-1.4, -1.8, -2.1], "RPBE": [-14.2, -12.4, -11.1], "range": [12.8, 10.6, 9.0], "range_without_RPBE": [1.5, 1.3, 1.1]}}}, "in_rev-vdW-DF2": {"apart": {"SiBr2Cl2*": "no bond to the slab", "Cl*": "Cl to 1 Si and 1 Zr", "SiBr2Cl*": "Si to 1 Si; Br to 1 Zr"}, "along_the_path": {"before": {"eV_against_the_top_on_the_structures_mesh": -0.15, "parting_Cl1–Si2_Å": 2.04, "bonded": "no bond to the slab"}, "top": {"eV_against_the_top_on_the_structures_mesh": 0.0, "parting_Cl1–Si2_Å": 2.06, "bonded": "Br to 1 Zr (×2)"}, "after": {"eV_against_the_top_on_the_structures_mesh": -0.93, "parting_Cl1–Si2_Å": 2.1, "bonded": "Si to 1 Si; Cl to 1 Zr; Br to 1 Zr (×2)"}}, "at_the_top": {"bonds_to_the_slab_Å": {"Br4–Zr(s)": [3.18], "Br5–Zr(s)": [3.2]}, "own_bonds_Å": {"Cl1–Si2": 2.06, "Si2–Cl3": 2.05, "Si2–Br4": 2.28, "Si2–Br5": 2.28}, "bader_charge_e": -0.17, "bader_charges_e": {"Cl1": -0.71, "Si2": 2.48, "Cl3": -0.72, "Br4": -0.61, "Br5": -0.61}, "work_function_eV": {"clean": 4.95, "with_it": 4.74}, "d_band_centre_of_the_bonded_atoms_when_clean_eV": 1.29, "largest_move_of_a_slab_atom_Å": 0.1, "wavenumbers_cm-1": "68i 24 26 39 52 61 100 107 115 150 163 247 401 504 543", "structure_Å": "Cl1 0.00 0.00 4.72; Si2 -0.52 0.36 2.76; Cl3 -2.23 1.50 2.88; Br4 -0.78 -1.76 1.95; Br5 1.34 1.42 1.97; Zr(s) -0.37 -1.95 -1.20; Zr(s) 1.68 1.11 -1.20"}}, "notes": ["SiBr2Cl2* is taken as it lands from the gas, with no full bond from its Si to the slab. A form with one may be much lower, and may be the one in which it lands on another face.", "In RPBE the reactant lies above the free molecule at this structure, so that method's rates here mean little."], "run_times": ["a search for a fragment's poses with the learned potential PET-MAD (59 atoms): 500 s on 16 vCPUs (Intel Xeon).", "a search for a step's saddles with the learned potential PET-MAD (59 atoms): 1,071 s on 16 vCPUs (AMD EPYC).", "rev-vdW-DF2 search for a saddle and its ends in our DFT code, with the learned potential PET-MAD choosing the steps (59 atoms): 2,805 s on 16 vCPUs (Intel Xeon).", "rev-vdW-DF2 relaxation of a slab in our DFT code (54 atoms): 18 s on 16 vCPUs (AMD EPYC).", "rev-vdW-DF2 single point on a slab in our DFT code, with a search for lower electronic states, 3 runs (54 to 59 atoms): 10 to 330 s each on 16 vCPUs (AMD EPYC, Intel Xeon).", "r²SCAN+rVV10 single point on a slab in our DFT code, with a search for lower electronic states, 2 runs (54 to 59 atoms): 56 to 227 s each on 16 vCPUs (AMD EPYC, Intel Xeon).", "optB88-vdW single point on a slab in our DFT code, with a search for lower electronic states, 2 runs (54 to 59 atoms): 39 to 75 s each on 16 vCPUs (AMD EPYC, Intel Xeon).", "RPBE single point on a slab in our DFT code, with a search for lower electronic states, 2 runs (54 to 59 atoms): 42 to 48 s each on 16 vCPUs (Intel Xeon).", "searches for saddles and their ends with a learned potential, and not DFT (59 atoms): 18 s on one shared H100.", "rev-vdW-DF2 force constants of an adsorbate by finite differences in our DFT code (59 atoms): 172 s on 16 vCPUs (AMD EPYC)."]}